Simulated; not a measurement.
{"formula": "YPdCuGe2", "space_group": "I-4m2", "property": "Bader charges", "method": {"name": "r²SCAN, with Bader's analysis of the density", "program": "our DFT code", "known_error": "In our tests on over 100 crystals, our DFT code's and VASP's mean charges of an element differed by 0.01 e in the median, and by about 0.3 e at most, in perchlorates, where our DFT code's match a calculation with all the electrons."}, "notes": ["A Bader charge is not an oxidation state: in a salt it's usually smaller, and in an alloy it also counts how the atoms share the space.", "Our own script averages the atoms' charges, and gives any maximum of the density on a bond between two like atoms of a non-metal or metalloid to those atoms.", "Electrons between the atoms, as in an electride, count as an atom's unless the density has a maximum there."], "structure": {"cell": {"a": 4.108, "c": 10.349}, "sites": [["Y", "2a", 0, 0, 0], ["Pd", "2c", 0, 0.5, 0.25], ["Cu", "2d", 0, 0.5, 0.75], ["Ge", "4e", 0, 0, 0.3823]], "relaxed_in": "r²SCAN", "starting_structure": "a calculated one from the Open Quantum Materials Database"}, "values": {"mean_charges_e": {"Y": 1.74, "Pd": -0.71, "Cu": -0.07, "Ge": -0.48}, "mean_basin_volumes_Å3": {"Y": 15.9, "Pd": 19.4, "Cu": 14.0, "Ge": 19.0}}, "ground_state": {"method": "r²SCAN", "program": "our DFT code", "energy_above_hull_meV_per_atom": 0, "magnetic_order": "none"}, "run_times": {"this_property": ["Our DFT code, r²SCAN single point with Bader charges (5 atoms, 972 k-points): 21 s on 4 vCPUs (AMD EPYC)."]}}